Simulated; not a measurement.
{"formula": "Ni7Ga", "space_group": "Fm-3m", "property": "electric field gradients and quadrupole couplings", "method": {"name": "r²SCAN", "program": "our DFT code", "known_error": "In our tests on 74 crystals, none a known magnet or with a U, 83 quadrupole couplings lay typically 10% from the measured ones, but small ones can be far off, and in four salts with nearly degenerate d orbitals Fe's Mössbauer splittings were mostly 1.6 to 3 times too large."}, "notes": ["The gradients are for atoms at rest. Vzz is the tensor's principal value of largest size. A coupling is the size of eQVzz/h, for the isotope's tabulated quadrupole moment Q (Stone, IAEA, INDC(NDS)-0833, 2021). A site's number counts its element's sites in the structure's order.", "The gradients are those of the magnetic state, whose order, uneven filling of the orbitals or slight distortion can give a site a gradient or an asymmetry that the structure's symmetry forbids. Where it makes a site's atoms differ, the largest is given. An NQR line leaves out the hyperfine field of that order, which would split it.", "The remaining notes are on the crystal's structure and ground state.", "r²SCAN can give a metal moments that are too large, or that the real one lacks, and can choose the wrong order."], "caution": "Some of these results are doubtful; see the notes after them.", "values": {"sites": {"Ni1": {"Vzz_1e21_V_per_m2": 0.0}, "Ni2": {"Vzz_1e21_V_per_m2": -0.75, "asymmetry": 0.64, "Vzz_axis": "along ⟨100⟩", "isotope": "61Ni", "quadrupole_coupling_size_MHz": 2.94, "highest_NQR_line_MHz": 1.57}, "Ga": {"Vzz_1e21_V_per_m2": 0.0}}}, "structure": {"cell": {"a": 7.019}, "sites": [["Ni", "4a", 0, 0, 0], ["Ni", "24d", 0, 0.25, 0.25], ["Ga", "4b", 0.5, 0.5, 0.5]], "relaxed_in": "r²SCAN", "starting_structure": "a calculated one from the Alexandria database"}, "ground_state": {"method": "r²SCAN", "program": "our DFT code", "energy_above_hull_meV_per_atom": 17, "magnetic_order": "ferromagnetic"}, "notes_on_the_results": {"notes": ["By Löwdin's projections, Ni2's d orbitals hold 8.83 electrons, and dxy + dx²−y² − (dxz + dyz)/2 − dz² is +0.02, with z along the axis of Vzz. These counts move charge from anions to cations, so they compare only between sites with like neighbours, and to about 0.03 electron. A positive imbalance makes Vzz more positive, but uneven p orbitals, which aren't counted, often outweigh it.", "The gradient at Ni2 is less sure than the known error says. In our repeats of gradients over 0.3 × 10²¹ V/m² that passed our other checks, our DFT code's and VASP's sizes differed by over a quarter at 17 of 48 sites of Ni and 12 of 44 of Ir, against 4% of all others."]}, "run_times": {"this_property": ["Our DFT code, r²SCAN single point with electric field gradients (8 atoms, 17×17×17 k-mesh, spin-polarised): 43 s on 16 vCPUs (AMD EPYC).", "Our DFT code, r²SCAN single point with electric field gradients (8 atoms, 13×13×13 k-mesh, spin-polarised): 73 s on 4 vCPUs (AMD EPYC).", "Our DFT code, r²SCAN single point (8 atoms, 1,024 k-points, spin-polarised): 48 s on 4 vCPUs (AMD EPYC).", "Together these used 20 vCPU-minutes."]}}